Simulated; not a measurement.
{"material": "amorphous Sb₅₈Se₂₇S₁₅", "family": "infrared chalcogenide glasses", "design": {"base": "Sb", "second": "S", "second_percent": 15, "third": "Se", "third_percent": 27, "fourth": null, "fourth_percent": 0}, "nominal_atomic_percent": {"S": 15.0, "Sb": 58.0, "Se": 27.0}, "method": "One cell of this glass, which learned potentials quenched from the melt and DFT then relaxed. One cell's values scatter about the glass's. The melts were cooled under a load, which was chosen to bring six trial glasses near their measured densities. So fast a quench leaves more disorder than a real glass has, and the composition may really crystallise or unmix. The cells were relaxed in r²SCAN+rVV10 at one k-point, without spin, first by VASP and then more tightly by our DFT code, which moved this cell's atoms by up to 1.11 Å. The density, the neighbours, the spectrum and HSE06's levels are our DFT code's, of the cells as it left them. The moduli, the formation energy and any dielectric constant are VASP's, of the cells as VASP had left them. A cell counts as relaxed if no force is over 0.15 eV/Å. A learned potential proposes how the ions follow a strain or a field, and directions in which it slides are pinned. That can leave one cell's modulus a fifth too high. The moduli are Voigt's averages, an upper bound. Neighbours are counted within 0.4 Å of the sum of their covalent radii but not across four-membered rings, and their means are over the atoms. The mean bond length averages each kind of bond's median. The formation energy is from the elements' crystals and molecules, whose runs had their own cutoff and k-meshes, with no correction. The electrons' responses are plain r²SCAN's. The spectrum is our DFT code's, of independent electrons on a 2×2×2 mesh, with the empty bands raised by HSE06's shift. Tauc's line is fitted where α is 100,000 to 400,000 per cm. The index is at 1550 nm, from that spectrum alone. The index leaves out the defects' absorption, below the Tauc gap or under 0.25 eV in r²SCAN. A nearly gapless cell's index can be a fifth from the others'. In plain r²SCAN this cell's gap is 0.59 eV at Γ, but 0.44 eV on the spectrum's mesh, so a gap at Γ overstates its band gap.", "check_against_measurements": {"summary": "Against measurements on chalcogenide films and glasses, this method's mean error, and its root-mean-square error in a change, were: density 3% low and 4% (32 cases, and 1 with no value); Young's modulus 14% low and 20% (32 cases); index 7% high and 11% (18 cases); dielectric constant κ 4% high and 24% (8 cases, and 2 with no value); Tauc gap 22% low and 29% (27 cases). Over amorphous materials of all sorts, they were 1% high and 2% for 50 bond lengths, and 1% high and 13% for 53 coordination numbers. Between like materials the Tauc gap did no better than predicting no change. There were too few cases to judge dielectric constant κ. No formation energy or thermal conductivity was compared. The check didn't have our DFT code's relaxation, spectra and levels, so the errors with those are untested.", "properties": {"density": {"bar": "met", "least_change_taken_as_resolved": "10%"}, "Young's modulus": {"bar": "missed, with an error in a change of 20%, against a bar of 13% and 44% for predicting no change", "least_change_taken_as_resolved": "22%"}, "refractive index": {"bar": "missed, with an error in a change of 11%, against a bar of 3.5% and 22% for predicting no change", "least_change_taken_as_resolved": "13%"}, "mean bond length": {"bar": "missed, with an error in a change of 2.7% among films, against a bar of 2% and 22% for predicting no change", "least_change_taken_as_resolved": "4%"}, "mean coordination number": {"bar": "missed, with an error in a change of 13% (15% among films), against a bar of 10% and 69% for predicting no change", "least_change_taken_as_resolved": "17%"}}, "failed": {"Tauc gap, between like materials": "an error in a change of 29%, against a bar of 9% and 24% for predicting no change"}}, "atoms_in_the_cell": {"S": 15, "Sb": 58, "Se": 27}, "density_g_per_cm3": 5.356, "youngs_modulus_gpa": null, "mean_coordination": 2.62, "mean_bond_length_angstrom": 2.701, "formation_energy_ev_per_atom": -0.069, "refractive_index": 4.618, "tauc_gap_ev": 0.563, "bulk_modulus_gpa": null, "shear_modulus_gpa": null, "hse06_gap_between_levels_at_gamma_ev": 0.824, "failures": ["It gave no response to a field. As VASP had left it, its gap in r²SCAN is under 0.25 eV, which is too narrow for a finite field."], "structure_from_the_learned_potential": {"cubic_cell_side_angstrom": 14.249, "positions_angstrom": {"S": [[10.758, 0.651, 3.949], [1.741, 1.422, 2.292], [11.372, 0.101, 0.236], [3.927, 12.573, 7.58], [1.093, 7.309, 3.192], [0.733, 0.958, 8.3], [6.315, 3.123, 5.463], [3.208, 4.577, 1.077], [7.217, 2.315, 11.586], [5.221, 13.85, 2.359], [10.482, 12.809, 11.299], [3.889, 6.031, 4.364], [12.424, 7.517, 5.214], [4.086, 7.79, 7.351], [0.338, 12.401, 0.823]], "Sb": [[9.813, 3.688, 10.123], [10.763, 8.505, 6.706], [13.08, 2.397, 7.573], [5.129, 5.356, 2.306], [2.294, 12.843, 4.268], [6.087, 9.147, 13.141], [2.435, 2.877, 11.676], [0.426, 1.024, 12.69], [2.261, 5.769, 8.865], [8.433, 12.181, 7.257], [9.755, 0.575, 12.679], [13.748, 9.971, 11.868], [13.742, 7.055, 11.898], [10.11, 9.138, 3.129], [3.404, 10.149, 2.232], [3.404, 0.793, 9.95], [9.279, 1.615, 8.053], [12.522, 12.389, 3.762], [0.391, 5.021, 2.565], [12.103, 4.572, 3.91], [5.753, 3.212, 9.52], [10.329, 9.156, 13.164], [1.665, 9.859, 9.957], [4.462, 7.859, 0.844], [4.809, 11.478, 9.564], [14.133, 13.568, 5.828], [2.991, 10.833, 6.185], [6.389, 1.342, 7.315], [0.535, 8.115, 5.532], [9.904, 3.306, 0.622], [1.788, 3.824, 4.841], [2.602, 6.479, 13.425], [12.033, 2.157, 2.226], [6.977, 6.95, 10.912], [6.37, 3.893, 13.308], [8.706, 11.084, 11.697], [13.714, 13.423, 9.448], [9.001, 13.316, 3.235], [13.374, 8.945, 1.79], [7.231, 9.747, 6.153], [11.09, 7.073, 10.757], [12.76, 12.689, 13.234], [10.484, 11.016, 5.26], [5.401, 0.078, 12.061], [11.935, 9.343, 9.233], [5.529, 11.463, 0.701], [8.49, 3.143, 4.303], [7.277, 0.777, 1.574], [8.168, 7.89, 0.412], [5.944, 8.905, 8.562], [4.031, 1.72, 3.173], [11.958, 4.069, 12.908], [2.362, 14.184, 0.35], [5.421, 5.874, 6.331], [10.274, 5.879, 2.067], [11.243, 10.876, 0.979], [1.176, 10.16, 0.122], [4.52, 5.368, 11.51]], "Se": [[0.182, 7.982, 8.803], [0.72, 5.473, 6.591], [7.839, 13.299, 13.942], [9.925, 3.527, 6.433], [14.153, 11.551, 7.666], [1.748, 13.133, 10.907], [14.002, 3.175, 14.217], [0.69, 4.064, 10.033], [7.38, 13.653, 5.256], [6.885, 13.1, 9.357], [3.902, 4.049, 7.535], [7.417, 5.194, 8.918], [11.811, 2.034, 11.094], [8.406, 5.593, 12.72], [9.095, 9.955, 9.393], [11.719, 0.175, 7.362], [8.335, 5.704, 3.872], [3.97, 12.148, 12.963], [0.131, 10.487, 3.887], [3.259, 8.418, 11.396], [4.376, 1.749, 13.794], [3.565, 0.613, 5.437], [7.684, 9.588, 2.495], [12.724, 6.779, 0.067], [5.145, 10.456, 4.695], [11.418, 5.301, 8.846], [13.905, 2.122, 5.073]]}}, "structure_relaxed_by_dft": {"cubic_cell_side_angstrom": 14.422, "positions_angstrom": {"S": [[10.9, 0.781, 3.961], [1.7, 1.287, 2.194], [11.944, 0.264, 0.024], [3.509, 12.736, 7.645], [0.805, 7.453, 3.373], [0.702, 0.875, 8.623], [6.127, 3.045, 5.138], [3.17, 4.595, 0.929], [7.387, 2.284, 11.584], [5.47, 14.296, 2.453], [10.492, 12.986, 11.48], [3.982, 6.115, 4.194], [12.453, 7.524, 5.675], [4.181, 7.84, 7.104], [0.299, 12.506, 0.734]], "Sb": [[10.282, 3.674, 10.301], [10.922, 8.92, 6.958], [13.27, 2.427, 8.132], [5.132, 5.443, 2.097], [2.191, 12.84, 4.076], [6.187, 9.243, 13.424], [2.577, 2.727, 11.773], [0.385, 1.207, 12.828], [2.708, 5.789, 9.035], [8.578, 12.051, 7.908], [10.11, 0.704, 12.875], [14.205, 9.893, 12.201], [13.792, 7.008, 12.022], [10.217, 8.995, 3.761], [3.415, 10.234, 2.088], [3.43, 0.446, 10.21], [9.417, 1.728, 8.267], [12.7, 12.684, 3.864], [0.241, 5.162, 2.744], [12.168, 4.543, 4.076], [6.184, 3.151, 9.437], [10.391, 9.377, 13.321], [1.707, 9.817, 10.053], [4.359, 7.868, 0.63], [4.592, 11.532, 9.493], [0.039, 13.686, 5.921], [3.267, 10.981, 5.964], [5.836, 1.075, 6.638], [0.441, 8.073, 5.756], [10.273, 3.271, 0.696], [1.62, 3.889, 4.966], [2.769, 6.279, 13.318], [12.358, 2.169, 2.37], [7.081, 6.942, 11.005], [6.579, 3.772, 13.346], [8.714, 11.341, 11.951], [13.892, 13.453, 9.639], [8.98, 13.814, 3.271], [12.73, 9.192, 2.048], [7.303, 10.007, 6.239], [11.15, 7.227, 10.806], [12.828, 12.549, 13.379], [10.661, 11.376, 5.382], [5.47, 14.315, 12.298], [12.293, 9.509, 9.442], [5.631, 11.517, 0.699], [8.541, 3.001, 4.449], [7.416, 1.158, 1.588], [8.342, 8.139, 0.574], [5.868, 9.02, 8.513], [3.996, 1.832, 2.948], [12.266, 4.326, 13.223], [2.306, 14.336, 0.217], [5.502, 5.894, 6.164], [10.343, 5.78, 2.164], [11.086, 11.313, 0.889], [0.92, 10.106, 0.49], [4.758, 5.201, 11.472]], "Se": [[0.044, 8.015, 8.974], [0.767, 5.586, 6.753], [8.234, 13.781, 14.279], [9.67, 3.713, 6.654], [14.207, 11.693, 7.726], [1.684, 13.115, 11.138], [14.383, 3.326, 14.335], [1.04, 4.101, 10.059], [8.048, 14.393, 5.753], [6.695, 13.128, 9.339], [4.084, 4.101, 7.511], [7.623, 5.278, 8.995], [12.278, 2.084, 10.946], [8.403, 5.706, 12.921], [9.028, 10.051, 9.691], [11.649, 0.418, 7.621], [8.322, 5.543, 3.825], [4.16, 12.165, 13.067], [14.196, 10.522, 3.854], [3.394, 8.349, 11.275], [4.431, 1.695, 13.94], [3.466, 0.571, 5.215], [8.244, 10.068, 2.406], [12.821, 6.66, 0.048], [5.588, 11.362, 4.848], [11.653, 5.434, 8.95], [14.028, 2.26, 5.412]]}}, "structure_as_vasp_had_left_it": {"cubic_cell_side_angstrom": 14.395, "positions_angstrom": {"S": [[10.923, 0.727, 3.961], [1.797, 1.471, 2.259], [11.737, 0.228, 0.036], [3.887, 12.729, 7.64], [0.996, 7.45, 3.248], [0.705, 0.931, 8.536], [6.351, 3.116, 5.599], [3.31, 4.562, 0.998], [7.306, 2.421, 11.676], [5.34, 14.123, 2.47], [10.422, 12.933, 11.402], [3.889, 6.102, 4.395], [12.582, 7.53, 5.306], [4.127, 7.905, 7.348], [0.281, 12.541, 0.688]], "Sb": [[9.884, 3.754, 10.218], [10.817, 8.664, 6.552], [13.244, 2.384, 7.73], [5.131, 5.483, 2.308], [2.284, 13.028, 4.312], [6.11, 9.234, 13.452], [2.536, 2.819, 11.667], [0.447, 1.184, 12.79], [2.306, 5.868, 8.874], [8.572, 12.229, 7.438], [9.866, 0.556, 12.863], [13.755, 9.929, 11.825], [13.702, 7.009, 12.061], [10.265, 9.004, 3.536], [3.244, 10.322, 2.141], [3.401, 0.488, 10.149], [9.381, 1.647, 8.194], [12.726, 12.571, 3.713], [0.374, 5.143, 2.648], [12.245, 4.513, 3.969], [5.855, 3.31, 9.697], [10.332, 9.286, 13.257], [1.604, 9.816, 9.983], [4.355, 7.956, 0.852], [4.789, 11.609, 9.606], [14.205, 13.667, 5.9], [3.12, 10.97, 6.148], [6.501, 1.39, 7.442], [0.529, 8.221, 5.615], [10.199, 3.205, 0.658], [1.829, 3.941, 4.896], [2.709, 6.382, 13.523], [12.32, 2.098, 2.289], [7.213, 7.074, 11.088], [6.491, 3.955, 13.447], [8.679, 11.204, 11.764], [13.841, 13.474, 9.537], [9.089, 13.572, 3.317], [13.293, 9.104, 1.796], [7.249, 9.88, 6.267], [11.078, 7.16, 10.781], [12.749, 12.574, 13.348], [10.701, 11.279, 5.261], [5.441, 14.368, 12.258], [12.069, 9.41, 9.29], [5.558, 11.539, 0.78], [8.537, 2.999, 4.43], [7.38, 0.88, 1.626], [8.283, 8.042, 0.565], [5.932, 9.03, 8.665], [4.088, 1.785, 3.203], [12.149, 4.108, 13.019], [2.383, 0.043, 0.304], [5.458, 5.964, 6.377], [10.405, 5.759, 2.063], [11.203, 11.085, 0.871], [1.068, 10.251, 0.121], [4.738, 5.557, 11.673]], "Se": [[0.068, 7.977, 8.784], [0.731, 5.571, 6.635], [8.072, 13.456, 14.261], [9.946, 3.544, 6.536], [14.319, 11.673, 7.676], [1.661, 13.122, 11.07], [14.279, 3.321, 14.257], [0.828, 4.061, 10.03], [7.591, 13.912, 5.446], [6.966, 13.103, 9.423], [3.968, 4.163, 7.602], [7.437, 5.307, 9.036], [11.893, 2.154, 11.142], [8.507, 5.684, 12.939], [9.187, 10.042, 9.498], [11.892, 0.153, 7.351], [8.43, 5.533, 3.811], [4.109, 12.246, 13.12], [0.084, 10.597, 3.886], [3.225, 8.503, 11.478], [4.464, 1.749, 13.937], [3.537, 0.634, 5.446], [7.985, 9.789, 2.579], [12.789, 6.86, 0.126], [5.341, 10.729, 4.758], [11.528, 5.346, 8.932], [14.139, 2.194, 5.238]]}}, "notes_on_the_results": {"why_null": "Values of youngs_modulus_gpa, bulk_modulus_gpa and shear_modulus_gpa that aren't known to be sound are left out."}, "run_times": ["melt and quench on a learned NEP in LAMMPS, and an anneal on PET-MAD-S 1.6, 6 runs (100 atoms): 786 to 1,435 s each on 4 vCPUs (AMD EPYC, Intel Xeon).", "r²SCAN+rVV10 relaxation in our DFT code, 6 runs (100 atoms): 71 to 181 s each on 8 vCPUs (AMD EPYC).", "r²SCAN optical spectrum and HSE06 levels in our DFT code, 6 runs (100 atoms): 106 to 223 s each on 16 vCPUs (AMD EPYC)."]}